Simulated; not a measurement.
{"material": "HfO2 with Sr on 3.12% of the cation sites and compensating vacancies on 1.56% of the O sites, as a (001) film at -1% biaxial strain", "series": ["Fluorite oxides with 1 Sr on cation sites and 1 anion vacancy, in a cell of 32 formula units, as a (001) film at -1% strain: the host changes", "HfO2 with 1 Sr on cation sites and 1 anion vacancy, in a cell of 32 formula units, as a (001) film: the strain changes", "HfO2 with 1 X on cation sites and 1 anion vacancy, in a cell of 32 formula units, as a (001) film at -1% strain: the element X changes"], "method": "Plane-wave PAW DFT in our DFT code, with static nuclei, in a neutral periodic cell of 32 formula units, Hf31SrO63. Structures were searched with the learned potential PET-MAD, which also proposed the steps, and relaxed on r²SCAN+rVV10's forces at the k-point (¼, ¼, ¼). Values in r²SCAN, PBEsol and LDA are each relaxed again in that functional, on its own lattice, and HSE06's are single points on the r²SCAN+rVV10 structures. Energies, gaps and charges are taken on four k-points that include Γ, after a search for lower electronic states, which also tries spin in the main method, and in the others if the gap is narrow. A gap is between the last filled and the first empty level there, a defect's included. The smooth cutoff is centred at 570 eV, or 510 eV in HSE06. The film is a bulk cell with no surfaces, whose plane is held at this strain from the same composition's stress-free polar phase (positive is tensile). It can stretch and shear out of that plane. The polar phase's long axis is a, its polar and spacer layers alternate along b, and its polar axis is c. Space groups are those of the pure oxides. Each phase was tested for a plateau by relaxing its atoms further, towards 0.001 eV/Å, and then its cell if they moved, and any fall of over 0.5 meV per formula unit was kept. The cations are in one fixed quasi-random arrangement. Coordinations are Hoppe's effective ones, with their weighted bond lengths. PET-MAD tried each compensating vacancy or guest anion on each site in turn, separately in each stress-free phase. The search for the tetragonal phase leans against forms in which Hf and Zr lose their eighth bond, and of two searches for a sevenfold phase, one that keeps it whole is preferred to one that half collapses. Each rival phase is clamped to the same plane, in the lowest of the orientations that fit it best. The polar phase has the film's named orientation, and is listed again in its own lowest one, which is the fair match for its rivals. Lattices are in the first one's axes. The orientations that are tried follow the pure phase's shape and symmetry, so with dopants or vacancies an untried one can lie lower. The other methods keep the main one's orientations, which needn't be their lowest, as the functionals differ in how far they favour a denser one. A phase that wasn't found may last in an orientation that fits less well. Two cells' levels are lined up by the mean electrostatic potential at their O atoms. There is no vibrational, surface or interface energy.", "known_errors": ["The checks against measurements give mean differences, for r²SCAN+rVV10 unless another method is named. Our marks were set beforehand. A value's is in brackets, and changes between compositions or stresses have to be within 50% of their size, with 80% going the right way.", "The polar phase's lattice constants, against measured ones of HfO2 with Ce, Y or Zr and of ZrO2: 0.6% off on 16 values (mark 1%). This met our marks.", "The HSE06 gap, against a film of Hf0.5Zr0.5O2: 6% too high on 1 value (mark 10%). This met our marks.", "The tetragonal phase's energy over the monoclinic's at 0 K, against the heats of that change in hot HfO2 and ZrO2: 28% too high on 2 values (mark 30%); the change is 98% off. This missed our marks.", "Whether the dopants with which one lab found a high remanent polarisation (Y, La, Sr, Ba, Nd, Sm and Er) favour polar over monoclinic HfO2, at 6.25%, more than those with a low one (Al, Ga, In, Mg, Co and Ni): 42 of 42 pairs go the right way. This met our marks. The order within either group wasn't tested.", "Which way HfO2's phases move with more Y, Sr, Ba, Mg or Ce, against experiment: 5 of 6 go the right way. This met our marks. The wrong one is Mg's.", "Other dopants weren't checked, nor the effects of vacancies or strain.", "VASP's r²SCAN+rVV10 differs by 6% on 23 energies (of 36 meV per formula unit on average).", "In undoped crystals, on 33 energies (of 47 meV per formula unit on average), the differences from the RPA are 6% for r²SCAN+rVV10, 33% for r²SCAN, 13% for PBEsol, 35% for LDA and 50% for HSE06.", "A doped cell's stress-free phases are searched twice, the second time harder. So a lower form may remain.", "Another quasi-random arrangement of the dopants changed 84 energies between phases by 24% on average, and 28 meV per formula unit at most."], "doubts": ["Some of these results are doubtful; see the notes after them."], "energy_over_the_polar_phase_meV_per_formula_unit": {"monoclinic (P2₁/c)": {"r²SCAN+rVV10": -22.6, "r²SCAN": -37.5, "PBEsol": -37.4, "LDA": -26.4, "HSE06": -42.2, "methods_agree_on_the_sign": "yes"}, "antipolar orthorhombic (Pbca)": {"r²SCAN+rVV10": -24.3, "r²SCAN": -21.9, "PBEsol": -20.8, "LDA": -21.8, "HSE06": -21.5, "methods_agree_on_the_sign": "yes"}, "non-polar orthorhombic (Pbcn)": {"r²SCAN+rVV10": 71.4, "r²SCAN": 31.7, "PBEsol": 67.3, "HSE06": 6.2, "methods_agree_on_the_sign": "yes among these, but there is no value in LDA"}, "best-oriented polar": {"r²SCAN+rVV10": 0.0, "r²SCAN": 0.0, "PBEsol": 0.0, "LDA": 0.0, "HSE06": 0.0, "methods_agree_on_the_sign": "too close to tell"}}, "lowest_of_these": {"r²SCAN+rVV10": "antipolar or monoclinic (within 2 meV)", "r²SCAN": "monoclinic", "PBEsol": "monoclinic", "LDA": "monoclinic", "HSE06": "monoclinic"}, "changes": {"from": "HfO2 with Sr on 3.12% of the cation sites and compensating vacancies on 1.56% of the O sites, as a (001) film at 0% biaxial strain", "the monoclinic (P2₁/c) phase's energy over that of the polar phase in the film's named orientation, in meV per formula unit": {"r²SCAN+rVV10": 3.0, "r²SCAN": 2.4, "PBEsol": 3.5, "LDA": 4.2, "HSE06": 2.7, "methods_agree_on_the_sign": "yes"}, "the antipolar orthorhombic (Pbca) phase's energy over that of the polar phase in the film's named orientation, in meV per formula unit": {"r²SCAN+rVV10": -6.0, "r²SCAN": -6.2, "PBEsol": -5.7, "LDA": -5.8, "HSE06": -5.9, "methods_agree_on_the_sign": "yes"}, "the best-oriented polar phase's energy over that of the polar phase in the film's named orientation, in meV per formula unit": {"r²SCAN+rVV10": 0.0, "r²SCAN": 0.0, "PBEsol": 0.0, "LDA": 0.0, "HSE06": 0.0, "methods_agree_on_the_sign": "too close to tell"}, "the polar phase's gap, in eV": {"r²SCAN+rVV10": 0.05, "r²SCAN": 0.05, "PBEsol": 0.03, "LDA": 0.04, "HSE06": 0.05, "methods_agree_on_the_sign": "too close to tell"}, "the polar phase's last filled and first empty levels, in eV": {"HSE06": [0.01, 0.06]}}, "phases": {"polar orthorhombic (Pca2₁)": {"search": "PET-MAD relaxed 17 starts, of which 17 kept this phase, and r²SCAN+rVV10 refined 1.", "r²SCAN+rVV10": {"a_b_c_A": [5.191, 4.972, 5.1], "volume_per_cation_site_A3": 32.9, "by_element": {"Sr": {"coordination": 6.2, "bond_A": 2.425, "bader_charge_e": 1.58}, "Hf": {"coordination": 6.7, "bond_A": 2.121, "bader_charge_e": 2.72}, "O": {"coordination": 3.4, "bond_A": 2.121, "bader_charge_e": -1.36}}, "mean_anion_shifts_from_fluorite_A": {"tetragonal_along_a": 0.339, "polar_along_c": 0.29, "antipolar_along_c": 0.29}, "mean_stress_in_the_plane_GPa": -4.8, "rms_shift_from_the_pure_phase_A": 0.11}, "r²SCAN": {"a_b_c_A": [5.207, 4.985, 5.115]}, "PBEsol": {"a_b_c_A": [5.188, 4.973, 5.099]}, "LDA": {"a_b_c_A": [5.141, 4.932, 5.055], "angles_deg": [90.0, 90.1, 90.0]}, "gap_eV": {"r²SCAN+rVV10": 4.21, "r²SCAN": 4.26, "PBEsol": 3.72, "LDA": 3.68, "HSE06": 5.34}, "lowest_sites_found": [{"what": "anion vacancy", "bonded_sites": ["Hf", "Hf", "Sr"], "nearest_dopant_A": 2.0}]}, "monoclinic (P2₁/c)": {"search": "PET-MAD relaxed 20 starts, of which 20 kept this phase, and r²SCAN+rVV10 refined 2.", "r²SCAN+rVV10": {"a_b_c_A": [5.191, 4.972, 5.299], "angles_deg": [98.2, 90.0, 90.0], "volume_per_cation_site_A3": 33.84, "by_element": {"Sr": {"coordination": 5.6, "bond_A": 2.384, "bader_charge_e": 1.59}, "Hf": {"coordination": 6.6, "bond_A": 2.114, "bader_charge_e": 2.71}, "O": {"coordination": 3.4, "bond_A": 2.116, "bader_charge_e": -1.36}}, "mean_stress_in_the_plane_GPa": -5.2}, "r²SCAN": {"a_b_c_A": [5.207, 4.985, 5.331], "angles_deg": [98.3, 90.0, 90.0]}, "PBEsol": {"a_b_c_A": [5.188, 4.973, 5.315], "angles_deg": [98.5, 90.0, 90.0]}, "LDA": {"a_b_c_A": [5.141, 4.932, 5.26], "angles_deg": [98.5, 90.0, 90.0]}, "gap_eV": {"r²SCAN+rVV10": 4.38, "r²SCAN": 4.45, "PBEsol": 3.87, "LDA": 3.8, "HSE06": 5.48}, "last_filled_and_first_empty_levels'_shifts_from_the_polar_phase_eV": {"HSE06": [-0.03, 0.11]}, "lowest_sites_found": [{"what": "anion vacancy", "bonded_sites": ["Hf", "Hf", "Sr"], "nearest_dopant_A": 2.0}]}, "antipolar orthorhombic (Pbca)": {"search": "PET-MAD relaxed 19 starts, of which 19 kept this phase, and r²SCAN+rVV10 refined 4.", "r²SCAN+rVV10": {"a_b_c_A": [5.191, 4.972, 5.097], "angles_deg": [89.8, 89.9, 90.0], "volume_per_cation_site_A3": 32.89, "by_element": {"Sr": {"coordination": 6.3, "bond_A": 2.439, "bader_charge_e": 1.59}, "Hf": {"coordination": 6.7, "bond_A": 2.124, "bader_charge_e": 2.72}, "O": {"coordination": 3.4, "bond_A": 2.124, "bader_charge_e": -1.37}}, "mean_stress_in_the_plane_GPa": -3.2}, "r²SCAN": {"a_b_c_A": [5.207, 4.985, 5.115], "angles_deg": [89.8, 90.0, 90.0]}, "PBEsol": {"a_b_c_A": [5.188, 4.973, 5.097], "angles_deg": [89.8, 89.9, 90.0]}, "LDA": {"a_b_c_A": [5.141, 4.932, 5.052], "angles_deg": [89.8, 89.9, 90.0]}, "gap_eV": {"r²SCAN+rVV10": 4.64, "r²SCAN": 4.78, "PBEsol": 4.07, "LDA": 3.94, "HSE06": 5.76}, "last_filled_and_first_empty_levels'_shifts_from_the_polar_phase_eV": {"HSE06": [-0.1, 0.32]}, "lowest_sites_found": [{"what": "anion vacancy", "bonded_sites": ["Hf", "Hf", "Sr"], "nearest_dopant_A": 2.0}]}, "tetragonal (P4₂/nmc)": {"search": "PET-MAD relaxed 18 starts, of which 17 kept this phase, and r²SCAN+rVV10 refined 3.", "not_found": "In r²SCAN+rVV10 it distorted past our own limits for counting it as that phase. It ended 0.42 Å rms from the pure tetragonal phase, with 7 atoms over 0.7 Å from its sites, and 31% of the way to the antipolar phase. That end lies at +58.3 meV per formula unit from the polar phase."}, "non-polar orthorhombic (Pbcn)": {"search": "PET-MAD relaxed 17 starts, of which 17 kept this phase, and r²SCAN+rVV10 refined 3.", "r²SCAN+rVV10": {"a_b_c_A": [5.191, 4.972, 5.618], "angles_deg": [90.1, 89.2, 90.0], "volume_per_cation_site_A3": 36.24, "by_element": {"Sr": {"coordination": 6.0, "bond_A": 2.452, "bader_charge_e": 1.61}, "Hf": {"coordination": 5.8, "bond_A": 2.081, "bader_charge_e": 2.73}, "O": {"coordination": 2.9, "bond_A": 2.083, "bader_charge_e": -1.37}}, "mean_stress_in_the_plane_GPa": 0.6}, "r²SCAN": {"a_b_c_A": [5.207, 4.985, 5.685]}, "PBEsol": {"a_b_c_A": [5.188, 4.973, 5.625], "angles_deg": [90.1, 89.1, 90.0]}, "gap_eV": {"r²SCAN+rVV10": 4.25, "r²SCAN": 4.21, "PBEsol": 3.84, "HSE06": 5.38}, "last_filled_and_first_empty_levels'_shifts_from_the_polar_phase_eV": {"HSE06": [-0.24, -0.2]}, "lowest_sites_found": [{"what": "anion vacancy", "bonded_sites": ["Hf", "Hf", "Sr"], "nearest_dopant_A": 2.0}]}, "best-oriented polar": {"search": "PET-MAD relaxed 20 starts, of which 20 kept this phase, and r²SCAN+rVV10 refined 3.", "r²SCAN+rVV10": {"a_b_c_A": [5.191, 4.972, 5.1], "volume_per_cation_site_A3": 32.9, "by_element": {"Sr": {"coordination": 6.2, "bond_A": 2.425, "bader_charge_e": 1.58}, "Hf": {"coordination": 6.7, "bond_A": 2.121, "bader_charge_e": 2.72}, "O": {"coordination": 3.4, "bond_A": 2.121, "bader_charge_e": -1.36}}, "mean_stress_in_the_plane_GPa": -4.8}, "r²SCAN": {"a_b_c_A": [5.207, 4.985, 5.115]}, "PBEsol": {"a_b_c_A": [5.188, 4.973, 5.099]}, "LDA": {"a_b_c_A": [5.141, 4.932, 5.055]}, "gap_eV": {"r²SCAN+rVV10": 4.21, "r²SCAN": 4.26, "PBEsol": 3.72, "LDA": 3.69, "HSE06": 5.34}, "last_filled_and_first_empty_levels'_shifts_from_the_polar_phase_eV": {"HSE06": [0.0, 0.0]}}}, "r²SCAN+rVV10_structure_of_the_polar_phase": {"cell_A": [[10.382, 0.0, 0.0], [0.0, 9.944, 0.0], [-0.014, -0.001, 10.199]], "fractional_positions": {"Sr": "0.9997 0.9848 0.9986", "Hf": "0.0192 0.0108 0.4979; 0.9862 0.2403 0.2462; 0.9856 0.2418 0.7500; 0.0170 0.5160 0.0021; 0.0191 0.5054 0.4971; 0.9844 0.7397 0.2572; 0.9898 0.7332 0.7310; 0.2332 0.0125 0.2514; 0.2338 0.0115 0.7512; 0.2618 0.2381 0.9986; 0.2676 0.2404 0.4997; 0.2346 0.5110 0.2490; 0.2349 0.5082 0.7519; 0.2713 0.7439 0.0000; 0.2714 0.7436 0.5009; 0.5183 0.0127 0.9997; 0.5191 0.0121 0.4993; 0.4824 0.2419 0.2492; 0.4838 0.2408 0.7496; 0.5115 0.5057 0.0012; 0.5176 0.5093 0.5019; 0.4825 0.7429 0.2524; 0.4850 0.7427 0.7502; 0.7360 0.0152 0.2468; 0.7363 0.0136 0.7459; 0.7672 0.2445 0.9998; 0.7698 0.2416 0.4989; 0.7335 0.5071 0.2539; 0.7347 0.5092 0.7538; 0.7480 0.7366 0.0117; 0.7650 0.7429 0.5027", "O": "0.1340 0.1494 0.1288; 0.1209 0.1498 0.3758; 0.1315 0.1464 0.6220; 0.1266 0.1587 0.8679; 0.0657 0.4171 0.1807; 0.1866 0.4117 0.4303; 0.0676 0.4142 0.6799; 0.1858 0.4187 0.9359; 0.1308 0.6549 0.1243; 0.1212 0.6462 0.3759; 0.1350 0.6457 0.6215; 0.1138 0.6527 0.8727; 0.0691 0.9113 0.2173; 0.1917 0.9175 0.4458; 0.0619 0.9146 0.6920; 0.1981 0.9062 0.9237; 0.3832 0.1042 0.1228; 0.3713 0.1049 0.3749; 0.3837 0.1053 0.6243; 0.3715 0.1029 0.8745; 0.3165 0.3405 0.1827; 0.4365 0.3391 0.4333; 0.3168 0.3403 0.6816; 0.4331 0.3383 0.9301; 0.3819 0.6042 0.1270; 0.3700 0.6047 0.3757; 0.3839 0.6043 0.6262; 0.3673 0.6062 0.8754; 0.3196 0.8420 0.1816; 0.4381 0.8406 0.4312; 0.3188 0.8392 0.6820; 0.4471 0.8370 0.9345; 0.6292 0.1493 0.1234; 0.6213 0.1474 0.3727; 0.6326 0.1495 0.6230; 0.6170 0.1457 0.8743; 0.5659 0.4108 0.1818; 0.6849 0.4119 0.4326; 0.5685 0.4139 0.6855; 0.6853 0.4177 0.9341; 0.6266 0.6432 0.1315; 0.6182 0.6480 0.3789; 0.6346 0.6467 0.6296; 0.6143 0.6445 0.8788; 0.5748 0.9071 0.1760; 0.6878 0.9127 0.4293; 0.5687 0.9125 0.6803; 0.7067 0.9147 0.9309; 0.8720 0.1170 0.1298; 0.8726 0.1026 0.3747; 0.8835 0.1052 0.6219; 0.8601 0.1221 0.8654; 0.8189 0.3464 0.1798; 0.9354 0.3392 0.4281; 0.8164 0.3430 0.6767; 0.9300 0.3558 0.9231; 0.8771 0.6071 0.1250; 0.8675 0.6053 0.3766; 0.8823 0.5993 0.6239; 0.8707 0.6445 0.8789; 0.8281 0.8481 0.1675; 0.9377 0.8331 0.4433; 0.8198 0.8401 0.6846"}}, "notes_on_the_results": {"doubts": ["In LDA, the Pbcn phase relaxed to a structure nearer to the polar phase. It ended 0.10 Å rms from the pure polar phase, with 0 atoms over 0.7 Å from its sites, and 7% of the way to the antipolar phase."]}, "run_times": ["one phase's search with PET-MAD, and its r²SCAN+rVV10 relaxations in our DFT code, 10 runs (95 atoms): 397 to 3,605 s each on 4 vCPUs (AMD EPYC).", "tighter r²SCAN+rVV10 relaxations of the phases in our DFT code, 6 runs (95 atoms): 52 to 115 s each on 8 vCPUs (AMD EPYC, Intel Xeon).", "one phase's r²SCAN+rVV10 relaxations in our DFT code as a clamped film, with starts and steps from PET-MAD, 6 runs (95 atoms): 135 to 487 s each on 8 vCPUs (AMD EPYC, Intel Xeon).", "r²SCAN+rVV10 single points in our DFT code, with a search for lower electronic states and Bader charges (95 atoms): 2,408 s on 8 vCPUs (AMD EPYC).", "the phases, bands and saddle relaxed again in r²SCAN, in our DFT code, with steps from PET-MAD (95 atoms): 6,355 s on 8 vCPUs (Intel Xeon).", "tighter r²SCAN relaxations of the phases in our DFT code (95 atoms): 316 s on 8 vCPUs (AMD EPYC).", "r²SCAN single points in our DFT code, with a search for lower electronic states (95 atoms): 1,536 s on 8 vCPUs (Intel Xeon).", "the phases, bands and saddle relaxed again in PBEsol, in our DFT code, with steps from PET-MAD (95 atoms): 1,444 s on 8 vCPUs (AMD EPYC).", "tighter PBEsol relaxations of the phases in our DFT code (95 atoms): 202 s on 8 vCPUs (AMD EPYC).", "PBEsol single points in our DFT code, with a search for lower electronic states (95 atoms): 251 s on 8 vCPUs (AMD EPYC).", "the phases, bands and saddle relaxed again in LDA, in our DFT code, with steps from PET-MAD (95 atoms): 5,105 s on 8 vCPUs (Intel Xeon).", "tighter LDA relaxations of the phases in our DFT code (95 atoms): 707 s on 8 vCPUs (Intel Xeon).", "LDA single points in our DFT code, with a search for lower electronic states (95 atoms): 715 s on 8 vCPUs (Intel Xeon).", "HSE06 single points in our DFT code, with a search for lower electronic states (95 atoms): 2,480 s on 16 vCPUs (AMD EPYC)."]}